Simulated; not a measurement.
{"formula": "La6YS8", "space_group": "Fm-3m", "property": "optical response and colour of a metal", "method": {"name": "r²SCAN+rVV10", "program": "dft", "known_error": "In our tests on 21 metals, its reflectance near 633 nm missed the measured one by 4 percentage points in the median, but by 19 to 28 in copper, TiN and AuAl₂, and in an earlier test by 38 in VN."}, "notes": ["The spectrum is that of independent particles, without local fields or spin–orbit coupling. The free electrons' damping isn't calculated, but taken as 0.1 eV. The transitions between bands are smeared by 0.1 eV, and their lifetimes, which would smooth peaks and dips, are left out.", "A reflectance is a flat surface's at normal incidence, and the colour is that of its mirror reflection in daylight. They and ε are means over polarisations. The film is free-standing and has that mean ε, and the sunlight is AM1.5G. The sphere is far smaller than the wavelength, and a value for a range is a mean over photon energy. The dip is the lowest clear local minimum from 390 to 750 nm, and its place is only rough.", "r²SCAN+rVV10 misplaces the f levels of La, so the transitions from or to them are unreliable.", "The lowest plasmon is taken as the first energy at which ε₁ rises through zero with an ε₂ under 2, or under 5 if that zero is sharp. The strongest peak of energy loss can lie far higher."], "values": {"unscreened_plasma_energy_of_free_electrons_eV": 3.64, "lowest_plasmon_eV": 1.9, "interband_onset_eV": null, "width_of_clear_window_above_plasmon_eV": 0.0, "reflectance_percent": {"450 nm": 12, "550 nm": 10, "633 nm": 13, "650 nm": 17}, "permittivity_at_633_nm": {"ε1": 0.43, "ε2": 1.6}, "dip_in_reflectance": {"wavelength_nm": 580, "reflectance_percent": 9}, "interband_ε2": {"0.5 eV": 8.6, "0.75 eV": 5.7, "1 eV": 6.9, "1.25 eV": 2.7, "1.5 eV": 1.4, "2 eV": 1.5, "3 eV": 1.4, "5 eV": 4.5}, "colour_CIELAB": {"L*": 39, "a*": 2, "b*": -2, "C*": 3}, "sunlight_absorbed_by_an_opaque_piece_percent": 53, "daylight_through_a_10_nm_film_percent": 81, "absorption_of_a_small_sphere_in_water_um2_per_um3": {"400 to 700 nm": 16, "700 to 1350 nm": 33}, "mean_interband_ε2_from_800_to_2500_nm": 4.7}, "structure": {"cell": {"a": 11.664}, "sites": [["La", "24d", 0, 0.25, 0.25], ["Y", "4a", 0, 0, 0], ["S", "8c", 0.25, 0.25, 0.25], ["S", "24e", 0.238, 0, 0]], "relaxed_in": "r²SCAN+rVV10", "starting_structure": "a calculated one from the Alexandria database"}, "ground_state": {"method": "r²SCAN+rVV10", "program": "dft", "energy_above_hull_meV_per_atom": 34, "magnetic_order": "none"}, "notes_on_the_results": {"notes": ["With the transitions between bands, the lowest plasmon lies at 1.90 eV, where the mean ε₁ rises through zero and ε₂, with the free electrons' part, is 1.5.", "Up to 8 eV, the mean ε₂ of the transitions between bands has local peaks of 2.4 at 2.6 eV and 7.9 at 6.2 eV. It is already over 1 at 0.3 eV, the lowest energy that is looked at, so no onset is given. But it falls under 1 higher up. Counting only energies below 5 eV, it stays there longest from 3.20 eV, and that stretch ends at 3.49 eV. It is over 1 at the plasmon, so no clear window, in which it would stay under 1, opens there.", "Between 0.5 and 5 eV, a small sphere of it in water absorbs with its most prominent peak at 1.58 eV, where its cross-section for each volume is 107 μm² per μm³ and ε is −3.4 + 1.6i. The sphere's plasmon needs ε₁ near −3.5 and a small ε₂."]}, "run_times": {"this_property": ["r²SCAN+rVV10 single point with independent-particle optics (15 atoms, 6×6×6 k-mesh, 186 empty bands, k·p interpolation between the k-points): 26 min on 4 vCPUs (AMD EPYC)."]}}